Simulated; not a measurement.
{"formula": "Sr3Cr2MoO9", "space_group": "P-3m1", "property": "surface energy and band edges", "of": {"face": "(1 0 -1 1)", "termination": "half a plane of SrO, with CrO2 at 0.68 Å, SrO at 1.35 Å and MoO2 at 1.95 Å beneath it as cut"}, "method": {"name": "r²SCAN+U (U = 1 eV on Cr and 2.7 eV on Mo) on a slab, with HSE06 for the band edges that are marked so", "program": "dft", "known_error": "Magnets with a gap are untested, and on ten faces of other crystals ionisation energies were on average 0.8 eV too low in r²SCAN and 0.4 eV off in HSE06, and up to 1.7 and 1.1 too low. No slab in those tests had a U."}, "notes": ["The slab was started in the crystal's magnetic order, and no other was tried at the face.", "The band edges are the crystal's own, and leave out the face's states in the gap.", "The moments are sizes, for each element's outermost atoms, however deep those lie. Each is within a sphere whose radius is about 0.4 of its atom's shortest bond, so a change in that bond at the face changes the value by that alone.", "The cut leaves half of one plane on each side, and a face that ends in a whole plane can have very different values.", "The cut breaks 26.3 Sr–O (2.64 to 2.88 Å) and 11.0 Cr–O (1.93 to 2.01 Å) bonds per nm², for the two new faces together.", "With a U, the d or f electrons at a face may have several states, and no other was sought.", "The slab is bare and stoichiometric. A learned potential (PET-OMat) chose its cut and starting positions, from which r²SCAN+U relaxed it, with its middle held. A reconstruction may have been missed.", "The remaining notes are on the crystal's structure and ground state.", "In our tests on oxides, the gap in r²SCAN with a U missed measured ones by 0.5 eV on average, and was about as often too wide as too narrow.", "r²SCAN+U can choose the wrong magnetic order, or give one to a crystal that really has none."], "caution": "Some of these results are doubtful; see the notes after them.", "values": {"surface_energy_J_per_m2": 1.46, "ionisation_energy_eV": 4.59, "electron_affinity_eV": 3.16, "ionisation_energy_hse06_eV": 5.36, "electron_affinity_hse06_eV": 2.95, "gap_at_face_eV": 0.56, "filled_surface_states_above_valence_top_eV": 0.87, "tensile_surface_stress_averaged_over_directions_N_per_m": -0.4, "outer_atoms_move_out_from_slab_middle_A": {"O": 0.67, "Sr": -0.04}, "moment_within_spheres_of_topmost_atoms_μB": {"Cr": {"least": 1.4, "greatest": 2.03}}, "their_moment_within_spheres_in_the_crystal_μB": {"Cr": 2.27}}, "structure": {"cell": {"a": 5.507, "c": 6.773}, "sites": [["Sr", "1a", 0, 0, 0], ["Sr", "2d", "1/3", "2/3", 0.3117], ["Cr", "2d", "1/3", "2/3", 0.8397], ["Mo", "1b", 0, 0, 0.5], ["O", "3e", 0.5, 0, 0], ["O", "6i", 0.1638, 0.8362, 0.6627]], "relaxed_in": "r²SCAN+U (U = 1 eV on Cr and 2.7 eV on Mo)", "starting_structure": "a calculated one from the Alexandria database", "slab": {"atoms": 150, "thickness_A": 19.5, "surface_cell": {"a": 5.51, "b": 16.57, "gamma": 90.0}}}, "ground_state": {"method": "r²SCAN+U", "program": "dft", "energy_above_hull_meV_per_atom": 0, "magnetic_order": "antiferromagnetic"}, "notes_on_the_results": {"notes": ["Those differ slightly, which adds to the error of any difference between the runs, and can by itself fail a check.", "Relaxing moves O atoms by up to 1.4 Å, so the values are of a face that has rearranged, and may no longer end as it was cut.", "Another cut of this face gives 1.48 J/m², as the mean of its two sides."]}, "run_times": {"this_property": ["The learned potential PET-OMat, first guess at the structure, which DFT may not use (15 atoms): 8 s on 4 vCPUs (AMD EPYC).", "The learned potential PET-OMat, screening and relaxations of candidate slabs, 4 runs (at most 96 atoms): from 62 s (1 face) to 11 min (13 faces) on 16 vCPUs, summing to 21 min.", "r²SCAN+U single point, 25 runs (spin-polarised): from 19 s (45 atoms, 9 k-points, cell with vacuum) to 14 min (90 atoms, 60 k-points, cell with vacuum) on 16 vCPUs, summing to 60 min.", "r²SCAN+U single point, 3 runs (15 atoms, spin-polarised): from 28 s (4×4×4 k-mesh) to 98 s (112 k-points) on 4 vCPUs (Intel Xeon), summing to 3.1 min.", "r²SCAN+U relaxation in a fixed cell, 8 runs (spin-polarised, cell with vacuum): from 50 s (45 atoms, 9 k-points, 7 steps) to 22 min (150 atoms, 8 k-points, 9 steps) on 16 vCPUs, summing to 38 min.", "r²SCAN+U single point with band energies, 4 runs (spin-polarised, cell with vacuum): from 7.9 min (75 atoms, 36 k-points, bands at 26 k-points) to 25 min (150 atoms, 12 k-points, bands at 18 k-points) on 16 vCPUs, summing to 51 min.", "r²SCAN+U single point with band energies (15 atoms, 36 k-points, bands at 1 k-point, spin-polarised): 17 s on 4 vCPUs (Intel Xeon).", "HSE06 single point with band energies (15 atoms, 36 k-points, bands at 2 k-points, spin-polarised): 68 s on 16 vCPUs (Intel Xeon).", "HSE06 single point, 4 runs (spin-polarised, cell with vacuum): from 2.8 min (45 atoms, 9 k-points) to 8.4 min (90 atoms, 3 k-points) on 16 vCPUs, summing to 20 min.", "r²SCAN+U single point, 2 runs (45 atoms, spin-polarised, cell with vacuum): 1.9 min (16 k-points) and 3.4 min (100 k-points) on 16 vCPUs (AMD EPYC).", "Together these used 52 vCPU-hours.", "These runs were for 6 cuts of its faces together."]}}